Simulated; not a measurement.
{"formula": "LaBi3Ti3O12", "space_group": "Pc", "property": "electronic permittivity and Born charges", "method": {"name": "HSE06 perturbation theory, with the ions held, on the structure from r²SCAN", "program": "dft", "known_error": "In our tests of HSE06 on 19 crystals without moments, the electronic permittivity was typically 2% from the measured one, and at worst 35% too low."}, "notes": ["The indices and the reflectance, at normal incidence, hold well below the gap and above the vibrations, and the polarisability is by Clausius and Mossotti's relation. A single permittivity is a mean over directions, and the single index and the reflectance follow from the mean electronic permittivity. The principal indices are listed lowest first, and the birefringence is their spread.", "Tensors have x along a and y in the plane of a and b, and a Born tensor is that of the atom at its site's listed position, with a row for each direction of the field. An element's sites are numbered in the structure's order.", "The structure's stability wasn't tested in HSE06.", "The values leave out spin–orbit coupling."], "values": {"electronic_permittivity": 5.53, "refractive_index": 2.35, "principal_refractive_indices": [2.319, 2.355, 2.383], "birefringence": 0.065, "reflectance_below_the_gap": 0.163, "electronic_polarisability_Å3_per_formula_unit": 35.0, "electronic_permittivity_tensor": [[5.38, 0, -0.03], [0, 5.68, 0], [-0.03, 0, 5.54]], "born_charges_e": [{"site": "La", "mean": 4.32, "tensor": [[4.49, -0.16, 0.13], [-0.01, 4.34, 0.17], [0.01, 0.03, 4.12]]}, {"site": "Bi1", "mean": 4.77, "tensor": [[4.42, -0.38, -0.1], [-0.4, 5.03, 0.31], [0.12, 0.07, 4.87]]}, {"site": "Bi2", "mean": 4.65, "tensor": [[4.34, 0.71, -0.49], [0.41, 4.86, 0.2], [-0.19, 0.35, 4.75]]}, {"site": "Bi3", "mean": 4.65, "tensor": [[4.15, 0.8, 0.35], [0.49, 4.82, -0.11], [-0.02, -0.16, 4.99]]}, {"site": "Ti1", "mean": 6.06, "tensor": [[5.44, 0, 0.04], [0.23, 6.57, -0.41], [-0.3, 0.14, 6.16]]}, {"site": "Ti2", "mean": 5.37, "tensor": [[5.4, -0.36, -0.42], [-0.34, 5.65, -0.27], [-0.16, -0.01, 5.05]]}, {"site": "Ti3", "mean": 5.8, "tensor": [[5.87, -0.26, 0.22], [-0.48, 5.79, -0.09], [0.2, -0.14, 5.74]]}, {"site": "O1", "mean": -2.96, "tensor": [[-3.95, -0.33, -0.38], [-0.29, -2.55, -0.07], [-0.33, -0.08, -2.38]]}, {"site": "O2", "mean": -3.06, "tensor": [[-2.26, -0.22, 0.08], [-0.41, -3.74, 1.31], [0.13, 1.33, -3.17]]}, {"site": "O3", "mean": -3.2, "tensor": [[-2.07, -0.12, 0.04], [-0.06, -3.67, 1.62], [0.1, 1.61, -3.85]]}, {"site": "O4", "mean": -3.03, "tensor": [[-3.35, -0.31, 0.33], [-0.3, -2.87, -0.5], [0.19, -0.75, -2.87]]}, {"site": "O5", "mean": -3.03, "tensor": [[-2.16, -0.34, 0.67], [-0.44, -3.52, 0.64], [0.61, 0.65, -3.4]]}, {"site": "O6", "mean": -2.91, "tensor": [[-2.12, -0.9, -0.06], [-0.72, -3.65, 1.18], [-0.2, 1.16, -2.98]]}, {"site": "O7", "mean": -2.79, "tensor": [[-4.39, 0.9, 0.09], [0.88, -2.06, 0.28], [-0.09, 0.33, -1.93]]}, {"site": "O8", "mean": -2.87, "tensor": [[-2.55, -0.18, -0.1], [-0.35, -3.0, -0.27], [-0.08, 0.09, -3.06]]}, {"site": "O9", "mean": -2.86, "tensor": [[-2.65, -0.15, 0.26], [-0.45, -3.0, 0.07], [0.24, -0.22, -2.93]]}, {"site": "O10", "mean": -2.9, "tensor": [[-4.22, 0.94, -0.9], [0.95, -2.15, 0.02], [-0.63, -0.08, -2.32]]}, {"site": "O11", "mean": -3.07, "tensor": [[-2.15, 0.19, 0.21], [0.23, -3.57, -1.56], [0.3, -1.62, -3.48]]}, {"site": "O12", "mean": -2.95, "tensor": [[-2.25, 0.11, 0.06], [0.15, -3.28, -1.0], [0.1, -0.97, -3.31]]}]}, "structure": {"cell": {"a": 16.846, "b": 5.402, "c": 5.427, "beta": 98.96}, "sites": [["La", "2a", 0.0004, 0.2475, -0.0105], ["Bi", "2a", 0.2645, 0.2603, 0.1835], ["Bi", "2a", 0.5552, 0.2296, 0.3373], ["Bi", "2a", 0.7089, 0.2717, 0.917], ["Ti", "2a", 0.129, 0.2508, 0.5686], ["Ti", "2a", 0.388, 0.2464, 0.6951], ["Ti", "2a", 0.8743, 0.2514, 0.4296], ["O", "2a", 0.0153, 0.2063, 0.4981], ["O", "2a", 0.1158, 0.4556, 0.2483], ["O", "2a", 0.141, 0.0432, 0.8481], ["O", "2a", 0.2478, 0.319, 0.5858], ["O", "2a", 0.3533, 0.0283, 0.9398], ["O", "2a", 0.3766, 0.4522, 0.375], ["O", "2a", 0.4922, 0.1967, 0.7401], ["O", "2a", 0.6311, 0.4911, 0.6027], ["O", "2a", 0.6314, 0.0095, 0.1016], ["O", "2a", 0.7688, 0.3006, 0.3683], ["O", "2a", 0.8901, 0.0072, 0.178], ["O", "2a", 0.9074, 0.4961, 0.6953]], "relaxed_in": "r²SCAN", "starting_structure": "a calculated one from the Materials Project"}, "ground_state": {"method": "r²SCAN", "program": "dft", "energy_above_hull_meV_per_atom": 0, "magnetic_order": "none"}, "notes_on_the_results": {"notes": ["The remaining notes are on the crystal's structure and ground state.", "Without spin–orbit coupling, a wide gap in r²SCAN of an oxide of Bi is typically within about 10% of the measured edge of absorption."]}, "run_times": {"this_property": ["HSE06 single point (38 atoms, 12 k-points): 63 s on 16 vCPUs (Intel Xeon).", "HSE06 DFPT permittivity and Born charges with their ground state (38 atoms, 12 k-points, further k-points of its own for the field's response): 2.2 min on 32 vCPUs (AMD EPYC).", "Together these used 88 vCPU-minutes."]}}